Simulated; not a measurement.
{"formula": "CoPt4", "space_group": "I4/mmm", "property": "surface energy and work function", "of": {"face": "(1 0 1)", "terminations": ["Co, with Pt at 0.53 Å beneath it as cut", "Pt, with Pt at 0.57 Å and Pt at 1.06 Å beneath it as cut"]}, "method": {"name": "r²SCAN on a slab", "program": "dft", "known_error": "In our r²SCAN tests on four faces of Fe and Ni, work functions were 0.25 to 1.0 eV too low, and Fe's mean surface energy matched measurement; other magnets' are untested."}, "notes": ["The slab was started in the crystal's magnetic order, and no other was tried at the face.", "The surface stress is rough: in our test on one face of a metal, it went from 0.8 to 1.9 N/m with the mesh and the thickness.", "The moments are sizes, for each element's outermost atoms, however deep those lie. Each is within a sphere whose radius is about 0.4 of its atom's shortest bond, so a change in that bond at the face changes the value by that alone.", "The cut breaks 37.2 Pt–Pt (2.73 to 2.83 Å), 14.9 Co–Pt (2.63 Å) and 3.7 Co–Co (2.73 Å) bonds per nm², for the two new faces together.", "The slab's two sides differ, so its energy and stress are their means, and any pair of numbers is in the order of the terminations.", "The slab is bare and stoichiometric. A learned potential (PET-OMat) chose its cut and starting positions, from which r²SCAN relaxed it, with its middle held. A reconstruction may have been missed, and no other thickness was tried.", "The values leave out spin–orbit coupling.", "The remaining notes are on the crystal's structure and ground state.", "r²SCAN puts the magnetic metals Cr, Fe and Co too low in energy beside many of their compounds, so one that has been made can seem unstable, most of all where that element is among its competing phases.", "r²SCAN can give a metal moments that are too large, or that the real one lacks, and can choose the wrong order."], "structure": {"cell": {"a": 2.726, "c": 19.554}, "sites": [["Co", "2a", 0, 0, 0], ["Pt", "4e", 0, 0, 0.1976], ["Pt", "4e", 0, 0, 0.4086]], "relaxed_in": "r²SCAN", "starting_structure": "a calculated one from the Alexandria database", "slab": {"atoms": 20, "thickness_A": 10.8, "surface_cell": {"a": 2.73, "b": 9.97, "gamma": 97.9}}}, "values": {"mean_surface_energy_J_per_m2": 2.0, "work_function_eV": [4.79, 5.19], "mean_tensile_surface_stress_averaged_over_directions_N_per_m": 2.1, "outer_atoms_move_out_from_slab_middle_A": [{"Co": -0.31}, {"Pt": -0.15}], "moment_within_spheres_of_topmost_atoms_μB": [{"Co": 2.25, "Pt": 0.25}, {"Co": 2.28, "Pt": 0.17}], "their_moment_within_spheres_in_the_crystal_μB": [{"Co": 2.27, "Pt": 0.23}, {"Co": 2.27, "Pt": 0.23}]}, "ground_state": {"method": "r²SCAN", "program": "dft", "energy_above_hull_meV_per_atom": 31, "magnetic_order": "ferromagnetic"}, "notes_on_the_results": {"notes": ["Another cut of this face gives 1.94 J/m²."]}, "run_times": {"this_property": ["The learned potential PET-OMat, first guess at the structure, which DFT may not use (5 atoms): 19 s on 4 vCPUs (AMD EPYC).", "The learned potential PET-OMat, screening and relaxations of candidate slabs, 3 runs (at most 96 atoms): from 25 s (1 face) to 2.5 min (14 faces) on 16 vCPUs, summing to 3.8 min.", "r²SCAN relaxation in a fixed cell (25 atoms, 56 k-points, spin-polarised, cell with vacuum, 5 steps): 2.4 min on 16 vCPUs (AMD EPYC).", "r²SCAN single point, 2 runs (spin-polarised): 7 s (5 atoms, 2,900 k-points) and 8 s (25 atoms, 100 k-points, cell with vacuum) on one H100 GPU.", "r²SCAN single point (5 atoms, 2,800 k-points, spin-polarised): 74 s on 4 vCPUs (Intel Xeon 6975P-C).", "r²SCAN relaxation in a fixed cell, 3 runs (spin-polarised, cell with vacuum): from 14 s (10 atoms, 196 k-points, 3 steps) to 3.5 min (40 atoms, 28 k-points, 6 steps) on 16 vCPUs (AMD EPYC), summing to 6.2 min.", "r²SCAN single point, 5 runs (spin-polarised): from 19 s (10 atoms, 400 k-points, cell with vacuum) to 3.1 min (20 atoms, 120 k-points, cell with vacuum) on 16 vCPUs (AMD EPYC), summing to 8.4 min.", "Together these used 5.7 vCPU-hours and 15 s of an H100.", "These runs were for 4 cuts of its faces together."]}}